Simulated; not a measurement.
{"formula": "RbScInTe3", "space_group": "P2_1/m", "property": "Bader charges", "method": {"name": "r²SCAN+rVV10, with Bader's analysis of the density", "program": "our DFT code", "known_error": "In our tests on over 100 crystals, our DFT code's and VASP's mean charges of an element differed by 0.01 e in the median, and by about 0.3 e at most, in perchlorates, where our DFT code's match a calculation with all the electrons."}, "notes": ["Sites are numbered by element in the order of the structure's list, and are given only where an element's atoms differ by 0.05 e or more.", "A Bader charge is not an oxidation state: in a salt it's usually smaller, and in an alloy it also counts how the atoms share the space.", "Our own script averages the atoms' charges, and gives any maximum of the density on a bond between two like atoms of a non-metal or metalloid to those atoms.", "Electrons between the atoms, as in an electride, count as an atom's unless the density has a maximum there.", "The values leave out spin–orbit coupling."], "structure": {"cell": {"a": 9.318, "b": 4.167, "c": 11.36, "beta": 109.07}, "sites": [["Rb", "2e", 0.2193, 0.25, 0.2759], ["Sc", "2e", 0.6346, 0.25, 0.152], ["In", "2e", 0.1227, 0.25, 0.5725], ["Te", "2e", 0.1311, 0.25, 0.8234], ["Te", "2e", 0.5945, 0.25, 0.8877], ["Te", "2e", 0.6547, 0.25, 0.4192]], "relaxed_in": "r²SCAN+rVV10", "starting_structure": "a calculated one from the Alexandria database"}, "values": {"mean_charges_e": {"Rb": 0.79, "Sc": 1.69, "In": 0.47, "Te": -0.99}, "charges_of_unlike_sites_e": {"Te1": -0.98, "Te2": -1.13, "Te3": -0.85}, "mean_basin_volumes_Å3": {"Rb": 29.4, "Sc": 11.8, "In": 25.5, "Te": 46.1}}, "ground_state": {"method": "r²SCAN+rVV10", "program": "our DFT code", "energy_above_hull_meV_per_atom": 60, "magnetic_order": "none"}, "notes_on_the_results": {"notes": ["The remaining notes are on the crystal's structure and ground state.", "Spin–orbit coupling takes the ground state's density of states at the Fermi level from 0.34 to 0.25 per eV per atom."]}, "run_times": {"this_property": ["Our DFT code, r²SCAN+rVV10 single point with Bader charges (12 atoms, 216 k-points): 44 s on 16 vCPUs (Intel Xeon)."]}}